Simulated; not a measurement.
{"material": "amorphous Sb₂₄S₅₀Te₂₆", "nominal_atomic_percent": {"S": 50.0, "Sb": 24.0, "Te": 26.0}, "how_its_cells_were_made": "A learned potential (a NEP) cooled 6 melts of about 100 atoms (starting temperature 1200 K) at 0.7 K/ps, under 0.3 GPa, and another, PET-MAD, annealed them. VASP, in r²SCAN+rVV10 without spin, then relaxed each glass's atoms and volume at 0 K. The melts were cooled under a load, which was chosen to bring six trial glasses near their measured densities. So fast a quench leaves more disorder than a real glass has, and the composition may really crystallise or unmix.", "cell": "Number 4 of 6. One cell's values scatter about the glass's.", "atoms_in_the_cell": {"S": 50, "Sb": 24, "Te": 26}, "structure": {"method": "A learned potential's quench, last relaxed in r²SCAN+rVV10 by our DFT code.", "cubic_cell_side_angstrom": 14.331, "positions_angstrom": {"S": [[1.47, 3.26, 13.2], [2.85, 4.34, 7.48], [10.61, 8.89, 11.35], [2.55, 11.2, 4.8], [2.19, 10.96, 0.84], [6.11, 1.97, 10.06], [13.98, 6.21, 13.37], [11.59, 11.99, 10.77], [2.52, 7.39, 5.43], [11.03, 11.71, 7.0], [7.76, 12.8, 6.08], [8.48, 5.7, 0.94], [11.16, 2.82, 9.87], [9.68, 1.34, 12.51], [7.53, 1.98, 2.03], [3.4, 14.17, 14.19], [9.19, 13.88, 9.1], [12.53, 0.17, 7.98], [9.58, 5.66, 8.36], [5.22, 11.49, 13.08], [11.2, 8.92, 8.07], [3.55, 9.83, 8.12], [0.48, 8.0, 8.26], [12.56, 2.99, 0.32], [6.18, 5.46, 9.64], [12.79, 3.31, 4.36], [11.56, 8.01, 9.81], [8.27, 9.38, 4.79], [0.04, 13.67, 0.7], [6.49, 3.4, 13.43], [10.43, 4.78, 12.35], [3.47, 6.18, 12.78], [7.74, 9.22, 14.23], [6.33, 11.97, 9.37], [5.59, 6.94, 5.43], [5.14, 5.24, 1.87], [11.87, 7.88, 1.82], [0.18, 5.96, 3.12], [13.26, 11.04, 2.38], [4.22, 13.26, 6.9], [13.61, 10.51, 13.15], [0.43, 11.16, 9.9], [11.4, 6.54, 5.11], [7.34, 8.76, 8.14], [10.06, 11.51, 1.79], [13.98, 9.12, 5.0], [2.6, 9.54, 11.75], [8.13, 2.61, 7.49], [5.91, 8.63, 11.16], [8.28, 4.78, 4.73]], "Sb": [[6.27, 4.71, 6.15], [11.83, 9.44, 3.65], [1.1, 10.29, 7.69], [0.14, 9.46, 0.92], [7.21, 10.48, 12.1], [0.21, 9.13, 11.27], [2.12, 9.02, 3.67], [7.72, 7.32, 10.14], [13.5, 3.9, 12.46], [6.56, 13.94, 7.86], [9.93, 4.08, 6.49], [0.15, 6.91, 5.99], [3.89, 11.99, 9.1], [5.22, 2.73, 1.76], [1.73, 5.41, 0.06], [5.01, 11.25, 5.11], [10.15, 13.99, 6.78], [11.73, 0.2, 10.34], [8.01, 3.74, 9.73], [9.85, 11.34, 9.14], [1.6, 12.6, 13.37], [7.02, 7.56, 3.57], [10.11, 3.19, 14.24], [6.27, 5.83, 14.08]], "Te": [[1.95, 0.61, 9.01], [14.2, 13.96, 5.29], [0.17, 0.83, 11.14], [4.96, 9.35, 2.69], [12.34, 0.07, 14.03], [5.05, 13.95, 12.46], [10.81, 2.08, 3.83], [11.96, 13.81, 3.72], [7.7, 11.17, 1.39], [8.52, 13.76, 13.5], [2.26, 4.18, 4.0], [2.04, 14.16, 3.57], [9.58, 6.87, 13.44], [10.75, 11.94, 13.75], [14.01, 5.23, 9.52], [3.2, 8.46, 13.79], [1.5, 2.31, 6.88], [12.86, 2.86, 8.24], [4.74, 2.79, 11.82], [1.52, 2.14, 2.24], [2.36, 4.75, 9.76], [5.47, 13.24, 3.01], [7.55, 0.47, 4.05], [4.69, 2.71, 4.62], [12.16, 5.55, 3.08], [8.95, 7.85, 6.62]]}}, "density": {"method": "The volume that VASP's r²SCAN+rVV10 gave after the learned potential's quench.", "known_error": "It was about 4% under the measured density in 32 chalcogenide glasses and films.", "g_per_cm3": 4.42}, "thermal_conductivity": {"method": "Calculated by the harmonic theory of Allen and Feldman, in r²SCAN+rVV10 without spin, by our plane-wave PAW DFT code. That relaxed the cell's atoms again at its volume, to 0.003 eV/Å, and found its force constants by perturbation theory, at 300 eV and Γ. They were interpolated to 4×4×4 wavevectors. The long-ranged forces of the Born charges are left out in this cell, where the filled and empty levels at that k-point, which may be a defect's, lie within 0.5 eV, and the levels there are smeared by 0.05 eV. A mode's diffusivity sums its couplings to the others by the heat flux, and we gave that sum's delta function a Gaussian's standard deviation of 0.4 meV, which is four spacings of the lower half of the modes. The modes have Bose–Einstein statistics, and the structure is frozen at every temperature. Anharmonicity, the long free paths of sound waves, any electrons' heat and a film's interfaces are left out.", "known_error": "It usually reads low, and it failed its check on changes. For about 35 chalcogenide glasses and films at room temperature, it gave a median of about 0.75 of the measured value, and 0.6 to 1.15 for eight in ten. Most bulk selenides read about 0.7, as did Ge₂Sb₂Te₅, the best-measured film, while one laboratory's films and two Te-rich glasses mostly read high. It followed the changes among bulk Ge–Ga–Se glasses, but among like tellurides it did worse than assuming none. Other temperatures are unchecked, and many such glasses soften or crystallise below 600 K.", "at_300_k_w_per_m_k": 0.175, "along_x_y_and_z_at_300_k_w_per_m_k": [0.183, 0.183, 0.159], "by_temperature_w_per_m_k": {"100 K": 0.152, "150 K": 0.164, "200 K": 0.17, "250 K": 0.173, "300 K": 0.175, "400 K": 0.177, "500 K": 0.177, "600 K": 0.178}}, "run_times": ["r²SCAN+rVV10 relaxation, perturbation theory and Allen–Feldman sums in our DFT code (100 atoms): 863 s on 16 vCPUs (AMD EPYC)."]}